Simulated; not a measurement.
{"material": "amorphous SiO₂/largely crystalline HfO₂ with an oxide layer of 50% Nb and 50% Ti", "family": "dipole layers between amorphous silica and largely crystalline hafnia", "design": {"dopant": "Nb", "codopant": "Ti", "share": 50}, "added_cations_1e14_per_cm2": {"Nb": 3.63, "Ti": 3.63}, "method": "Learned potentials made this structure. NEP89 quenched the two films, and PET-MAD relaxed them, and then, with every mass set to 25 u, melted the middle of the stack at 5000 K, held it at 3200 K for 4.5 ps, cooled it to 1400 K in 9 ps and then to 100 K, and relaxed it. r²SCAN at 500 eV (PAW, Γ point, dipole correction) then relaxed it for up to 12 steps, towards 0.12 eV/Å. Atoms tagged 0 stayed where the potentials put them, and those tagged 2 moved as one body. The undoped stacks' and crystalline oxides' values were calculated beforehand in the DFT code, with the same PAW files. A threshold shift is the vacuum step of a blank, which is the same stack with a layer of HfO₂, less this stack's.", "check_against_measurements": "This method missed its check: for six elements, differences between mean shifts were 0.32 V off, where 0.25 was allowed and predicting no change gives 0.44. That supports a large change's direction, and not its size. The other quantities are unchecked. No measured shift was compared for Nb. Measured with Ti alone, in other stacks: about +0.25 V for 1 nm of its oxide (Maeng et al., Applied Physics Letters 96, 082905, 2010).", "limits": "There is no silicon channel, gate metal or fixed charge, and the layer was put at the interface by hand. The potentials have no explicit long-range electrostatics. PET-MAD's energies favour large dipoles more than r²SCAN's do, so it probably exaggerates differences between layers. The slab's free faces can set its gap. The melt's height is fixed by an assumed volume for each oxide, which the added thickness mostly repeats.", "note": "This is one small glass. Its step scatters from glass to glass by 0.6 to 1.2 V, depending on the layer, so only the mean of many is a prediction. A state's shares are as the DFT code divides it among the atoms, and another division would give other shares.", "zero_of_the_shifts": "The blank only adds HfO₂ to HfO₂, which should shift nothing, yet its vacuum step lies 0.26 ± 0.05 V from that of the stack with no layer, for an unknown cause. So the zero of these shifts is unsure by about that much, and those from the blank were mostly more negative than the measured ones. This layer's mean shift is negative from the blank and positive from the stack with no layer, so the calculation doesn't show which way it moves a threshold.", "threshold_shift_of_all_cells_V": {"mean": -0.101, "standard_error": 0.06, "cells": 127, "mean_from_the_stack_with_no_layer": 0.162}, "r2SCAN": {"vacuum_step_hafnia_less_silica_eV": -1.919, "slab_gap_eV": 3.516, "highest_filled_state_shares": {"O": 0.96, "Si": 0.0, "Hf": 0.03, "Nb": 0.0, "Ti": 0.01}, "lowest_empty_state_shares": {"O": 0.19, "Si": 0.0, "Hf": 0.05, "Nb": 0.04, "Ti": 0.72}, "threshold_shift_V": 0.061, "largest_force_left_eV_per_angstrom": 0.114, "dopants": {"Nb": {"effective_coordination_number": 5.17, "oxygen_bond_angstrom": 1.95, "share_of_its_oxygens_on_Si": 0.44, "share_of_its_oxygens_on_Hf": 0.28}, "Ti": {"effective_coordination_number": 4.57, "oxygen_bond_angstrom": 1.892, "share_of_its_oxygens_on_Si": 0.32, "share_of_its_oxygens_on_Hf": 0.53}}, "Si_O_Si_bridges": 41, "oxygens_on_one_Si": 14, "O_O_bonds": 0}, "structure_from_the_learned_potentials": {"cell_angstrom": [10.5, 10.5, 30.0], "elements": "O O Si O Si O O O O O Si Si O O O O O O O Si O O Si O O O O O Si O O O O Si O Si O Si O O Si O O O Si O O O Si O Si Si Si Si Si O O O O O O O O O Si Si Si Si O Si O Si Hf O O O Hf Hf O O O O O O Hf Hf O O O O O O O O O O O O O O O Hf Hf O O Hf Hf O O Hf Hf O O O Hf O O Hf Hf Hf O Hf O O O O O Hf O O Hf Hf O Hf O O O O Hf Hf O O Hf Hf Nb O O O Ti O Nb O O O O Ti O O O Nb O O Ti Ti Nb O O O O O", "tags": "00010011011110000011101100110101000001010110010010111111110011111000000011221221212122212111122122222211211112222122112211212112221121111212111211111111111111111111111111", "positions_angstrom": [[3.497, 2.172, 6.581], [4.709, 10.22, 8.908], [0.591, 2.062, 8.943], [7.42, 2.561, 9.62], [2.102, 1.363, 6.591], [1.678, 7.81, 5.483], [0.911, 2.067, 10.506], [0.679, 8.022, 13.422], [9.574, 1.588, 8.599], [8.588, 0.538, 10.886], [6.052, 3.381, 9.488], [7.842, 10.17, 15.084], [5.521, 3.805, 10.942], [1.025, 2.388, 5.926], [9.637, 4.157, 6.674], [4.038, 8.484, 6.135], [7.383, 0.137, 8.55], [5.687, 0.768, 6.741], [4.845, 0.822, 11.372], [5.278, 5.213, 11.709], [10.064, 6.337, 10.855], [10.448, 8.305, 9.216], [4.136, 10.203, 10.416], [8.418, 7.358, 13.145], [1.365, 6.654, 7.864], [8.922, 6.267, 8.295], [8.058, 7.83, 10.451], [2.234, 7.603, 10.137], [2.509, 8.99, 6.241], [8.551, 10.342, 13.608], [2.26, 10.498, 5.716], [2.519, 10.446, 10.625], [4.19, 7.248, 8.512], [8.236, 1.189, 9.418], [9.948, 6.637, 5.948], [6.011, 10.142, 7.882], [7.526, 5.428, 6.254], [3.826, 7.351, 10.096], [5.747, 3.474, 6.656], [4.901, 2.262, 13.714], [4.978, 2.168, 7.196], [6.276, 7.434, 18.923], [8.317, 3.245, 17.1], [4.911, 2.234, 8.839], [9.001, 5.64, 6.803], [8.29, 8.714, 15.691], [5.216, 6.1, 6.616], [1.629, 1.094, 8.14], [1.586, 0.978, 11.501], [0.963, 3.523, 8.303], [4.112, 1.186, 12.807], [9.33, 7.167, 9.629], [5.241, 3.714, 14.308], [0.074, 6.83, 16.625], [7.341, 7.53, 11.913], [4.156, 5.985, 10.857], [3.993, 10.273, 13.534], [2.61, 1.744, 12.502], [6.573, 4.87, 8.709], [2.074, 9.091, 7.794], [8.947, 2.217, 12.842], [4.47, 8.656, 10.77], [0.32, 0.328, 12.285], [10.055, 3.459, 15.278], [9.224, 0.687, 12.39], [6.244, 4.941, 7.102], [4.938, 7.596, 7.144], [1.471, 7.997, 8.789], [6.199, 8.6, 7.416], [1.042, 6.544, 6.265], [1.518, 5.007, 5.981], [0.704, 3.779, 6.701], [9.685, 9.307, 20.391], [1.81, 3.275, 16.773], [6.397, 6.471, 22.702], [9.897, 3.948, 22.512], [6.456, 3.743, 20.43], [8.147, 5.356, 22.994], [8.142, 9.235, 24.447], [6.67, 0.015, 18.895], [6.397, 3.947, 22.51], [9.572, 4.761, 18.652], [2.896, 6.47, 22.703], [9.763, 6.423, 15.26], [4.646, 5.357, 22.994], [1.145, 0.108, 22.979], [8.15, 6.796, 24.514], [8.11, 2.617, 19.965], [9.896, 1.228, 22.694], [1.265, 7.847, 16.17], [1.604, 10.015, 17.977], [6.293, 8.632, 12.464], [4.704, 5.13, 20.898], [4.644, 9.236, 24.451], [4.646, 6.795, 24.517], [0.897, 2.416, 20.378], [6.394, 9.199, 22.498], [4.645, 3.982, 24.463], [9.897, 6.473, 22.692], [4.644, 1.54, 24.508], [9.897, 9.202, 22.496], [6.397, 7.946, 24.084], [4.492, 6.419, 19.334], [4.742, 10.459, 20.826], [2.896, 9.197, 22.497], [8.109, 6.33, 18.801], [9.912, 3.823, 20.382], [2.84, 1.635, 19.099], [9.633, 7.329, 17.839], [1.145, 5.356, 22.992], [9.897, 7.944, 24.079], [1.147, 3.982, 24.464], [1.146, 1.54, 24.51], [4.788, 2.595, 20.423], [2.896, 7.945, 24.084], [2.895, 1.223, 22.692], [3.251, 4.566, 18.77], [4.854, 1.08, 19.025], [9.896, 2.689, 24.092], [6.396, 2.689, 24.09], [9.159, 4.883, 13.116], [6.58, 4.073, 16.909], [8.145, 3.982, 24.466], [3.67, 7.578, 13.082], [2.894, 3.946, 22.508], [2.612, 7.618, 19.256], [1.165, 4.89, 20.857], [4.644, 0.107, 22.978], [1.141, 6.795, 24.514], [6.396, 1.223, 22.696], [8.175, 1.396, 18.123], [2.729, 3.454, 20.379], [8.146, 1.54, 24.512], [3.109, 9.194, 20.348], [1.175, 10.115, 20.678], [8.116, 5.152, 20.802], [7.509, 5.935, 16.727], [1.145, 9.235, 24.45], [2.889, 8.477, 17.31], [8.146, 0.11, 22.978], [6.858, 3.763, 14.715], [6.297, 4.923, 18.77], [6.454, 9.001, 20.28], [2.896, 2.689, 24.088], [10.298, 6.405, 12.739], [3.83, 6.569, 17.368], [6.619, 6.088, 11.73], [9.629, 0.083, 18.921], [10.374, 3.733, 17.053], [4.66, 7.926, 20.746], [2.267, 7.282, 14.195], [8.178, 0.758, 16.205], [3.59, 8.467, 15.4], [6.132, 7.256, 14.737], [6.234, 10.037, 14.875], [7.897, 7.076, 15.189], [10.338, 2.161, 18.025], [8.359, 7.859, 20.173], [8.096, 10.271, 20.982], [2.867, 4.775, 16.783], [2.7, 5.691, 15.168], [0.918, 5.48, 17.102], [1.029, 0.91, 18.916], [8.742, 3.484, 14.075], [5.109, 8.742, 14.006], [1.443, 5.719, 13.066], [4.085, 9.697, 18.486], [4.66, 3.986, 15.848], [6.065, 2.331, 17.945], [4.845, 4.83, 13.224]]}, "structure_after_r2SCAN": {"cell_angstrom": [10.5, 10.5, 30.0], "elements": "O O Si O Si O O O O O Si Si O O O O O O O Si O O Si O O O O O Si O O O O Si O Si O Si O O Si O O O Si O O O Si O Si Si Si Si Si O O O O O O O O O Si Si Si Si O Si O Si Hf O O O Hf Hf O O O O O O Hf Hf O O O O O O O O O O O O O O O Hf Hf O O Hf Hf O O Hf Hf O O O Hf O O Hf Hf Hf O Hf O O O O O Hf O O Hf Hf O Hf O O O O Hf Hf O O Hf Hf Nb O O O Ti O Nb O O O O Ti O O O Nb O O Ti Ti Nb O O O O O", "tags": "00010011011110000011101100110101000001010110010010111111110011111000000011221221212122212111122122222211211112222122112211212112221121111212111211111111111111111111111111", "positions_angstrom": [[3.497, 2.172, 6.581], [4.709, 10.22, 8.908], [0.591, 2.062, 8.943], [7.428, 2.56, 9.622], [2.102, 1.363, 6.591], [1.678, 7.81, 5.483], [0.967, 2.046, 10.504], [0.851, 7.776, 13.281], [9.574, 1.588, 8.599], [8.622, 0.535, 10.87], [6.057, 3.368, 9.462], [8.132, 9.864, 14.933], [5.504, 3.752, 10.909], [1.025, 2.388, 5.926], [9.637, 4.157, 6.674], [4.038, 8.484, 6.135], [7.383, 0.137, 8.55], [5.687, 0.768, 6.741], [4.921, 0.748, 11.348], [5.309, 5.175, 11.641], [10.133, 6.212, 10.784], [10.448, 8.305, 9.216], [4.182, 10.15, 10.407], [8.562, 7.099, 13.027], [1.365, 6.654, 7.864], [8.922, 6.267, 8.295], [8.143, 7.787, 10.418], [2.249, 7.605, 10.133], [2.509, 8.99, 6.241], [8.721, 9.972, 13.416], [2.26, 10.498, 5.716], [2.576, 10.405, 10.586], [4.19, 7.248, 8.512], [8.236, 1.189, 9.418], [9.948, 6.637, 5.948], [6.011, 10.142, 7.882], [7.526, 5.428, 6.254], [3.836, 7.324, 10.091], [5.747, 3.474, 6.656], [5.068, 2.196, 13.606], [4.978, 2.168, 7.196], [6.729, 7.156, 18.647], [8.77, 3.007, 16.445], [4.911, 2.234, 8.839], [9.001, 5.64, 6.803], [8.555, 8.415, 15.557], [5.216, 6.1, 6.616], [1.629, 1.094, 8.14], [1.666, 0.936, 11.464], [0.963, 3.523, 8.303], [4.218, 1.108, 12.782], [9.395, 7.114, 9.614], [5.488, 3.629, 14.16], [0.392, 6.592, 16.405], [7.46, 7.398, 11.845], [4.163, 5.934, 10.813], [4.203, 10.214, 13.565], [2.694, 1.629, 12.518], [6.573, 4.87, 8.709], [2.074, 9.091, 7.794], [9.076, 1.943, 13.043], [4.529, 8.611, 10.756], [0.421, 0.198, 12.188], [10.756, 3.253, 14.969], [9.331, 0.51, 12.336], [6.244, 4.941, 7.102], [4.938, 7.596, 7.144], [1.471, 7.997, 8.789], [6.199, 8.6, 7.416], [1.042, 6.544, 6.265], [1.518, 5.007, 5.981], [0.704, 3.779, 6.701], [10.166, 8.963, 20.073], [2.246, 3.039, 16.689], [6.896, 6.126, 22.396], [10.396, 3.603, 22.206], [6.912, 3.415, 20.137], [8.646, 5.011, 22.688], [8.642, 8.89, 24.142], [7.139, -0.289, 18.602], [6.896, 3.602, 22.205], [9.935, 4.439, 18.328], [3.396, 6.126, 22.398], [10.054, 6.16, 15.081], [5.145, 5.012, 22.688], [1.644, -0.236, 22.674], [8.649, 6.451, 24.208], [8.58, 2.307, 19.673], [10.395, 0.883, 22.388], [1.569, 7.612, 15.94], [2.001, 9.825, 17.628], [6.463, 8.539, 12.397], [5.209, 4.814, 20.616], [5.143, 8.891, 24.146], [5.146, 6.45, 24.212], [1.367, 2.088, 20.12], [6.893, 8.854, 22.193], [5.144, 3.637, 24.158], [10.396, 6.129, 22.386], [5.144, 1.195, 24.203], [10.396, 8.857, 22.191], [6.896, 7.601, 23.779], [4.962, 6.13, 19.076], [5.242, 10.155, 20.522], [3.396, 8.852, 22.192], [8.526, 6.029, 18.593], [10.38, 3.496, 20.052], [3.307, 1.347, 18.827], [10.042, 7.093, 17.683], [1.644, 5.011, 22.687], [10.396, 7.599, 23.774], [1.646, 3.638, 24.159], [1.645, 1.195, 24.205], [5.26, 2.268, 20.138], [3.396, 7.6, 23.779], [3.395, 0.878, 22.387], [3.722, 4.322, 18.547], [5.32, 0.769, 18.73], [10.396, 2.345, 23.786], [6.895, 2.344, 23.785], [9.378, 4.6, 13.092], [6.978, 3.806, 16.648], [8.644, 3.637, 24.161], [3.856, 7.504, 12.93], [3.394, 3.602, 22.203], [2.981, 7.365, 19.03], [1.635, 4.559, 20.532], [5.144, -0.238, 22.673], [1.641, 6.45, 24.209], [6.895, 0.878, 22.39], [8.646, 1.103, 17.858], [3.206, 3.13, 20.092], [8.645, 1.195, 24.207], [3.578, 8.907, 20.087], [1.645, 9.817, 20.374], [8.602, 4.821, 20.514], [7.863, 5.666, 16.526], [1.644, 8.89, 24.145], [3.201, 8.239, 17.109], [8.645, -0.235, 22.673], [7.095, 3.68, 14.502], [6.739, 4.641, 18.527], [6.939, 8.7, 20.002], [3.395, 2.344, 23.783], [10.46, 6.131, 12.663], [4.223, 6.328, 17.146], [6.669, 6.013, 11.599], [10.084, -0.213, 18.64], [10.869, 3.49, 16.752], [5.119, 7.625, 20.461], [2.473, 7.063, 13.999], [8.643, 0.453, 15.981], [3.884, 8.243, 15.248], [6.349, 7.116, 14.635], [6.503, 9.86, 14.861], [8.088, 6.809, 14.995], [10.693, 1.934, 17.813], [8.786, 7.538, 19.97], [8.6, 9.952, 20.672], [3.244, 4.617, 16.588], [3.022, 5.471, 14.955], [1.297, 5.274, 16.882], [1.451, 0.679, 18.633], [9.106, 3.251, 14.227], [5.316, 8.661, 13.939], [1.658, 5.504, 12.898], [4.486, 9.417, 18.204], [4.988, 3.808, 15.742], [6.598, 2.073, 17.724], [4.979, 4.791, 13.182]]}, "run_times": ["melt and quench of 2 cells with the learned potential PET-MAD, 64 runs (170 atoms): 3,146 to 6,176 s each on 4 vCPUs (AMD EPYC, Intel Xeon).", "r²SCAN relaxation, 128 runs (170 atoms): 121 to 944 s each on 16 vCPUs (AMD EPYC, Intel Xeon).", "HSE06 single point, 4 runs (170 atoms): 525 to 1,645 s each on 16 vCPUs (AMD EPYC, Intel Xeon)."]}